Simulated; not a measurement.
{"formula": "Sr2Rh3Ir2B4", "space_group": "Fmmm", "property": "Bader charges", "method": {"name": "r²SCAN, with Bader's analysis of the density", "program": "our DFT code", "known_error": "In our tests on over 100 crystals, our DFT code's and VASP's mean charges of an element differed by 0.01 e in the median, and by about 0.3 e at most, in perchlorates, where our DFT code's match a calculation with all the electrons."}, "notes": ["Sites are numbered by element in the order of the structure's list, and are given only where an element's atoms differ by 0.05 e or more.", "A Bader charge is not an oxidation state: in a salt it's usually smaller, and in an alloy it also counts how the atoms share the space.", "Our own script averages the atoms' charges, and gives any maximum of the density on a bond between two like atoms of a non-metal or metalloid to those atoms.", "Electrons between the atoms, as in an electride, count as an atom's unless the density has a maximum there.", "The values leave out spin–orbit coupling."], "structure": {"cell": {"a": 5.532, "b": 10.112, "c": 11.29}, "sites": [["Sr", "8i", 0, 0, 0.3579], ["Rh", "4a", 0, 0, 0], ["Rh", "8e", 0.25, 0.25, 0], ["Ir", "8f", 0.25, 0.25, 0.25], ["B", "16m", 0, 0.1629, 0.1304]], "relaxed_in": "r²SCAN", "starting_structure": "a calculated one, made by putting other elements into a structure from the Materials Project or the Crystallography Open Database and relaxing it with the learned potential PET-OMat"}, "values": {"mean_charges_e": {"Sr": 1.38, "Rh": -0.37, "Ir": -0.75, "B": -0.04}, "charges_of_unlike_sites_e": {"Rh1": -0.52, "Rh2": -0.3}, "mean_basin_volumes_Å3": {"Sr": 16.4, "Rh": 17.3, "Ir": 19.0, "B": 8.8}}, "ground_state": {"method": "r²SCAN", "program": "our DFT code", "energy_above_hull_meV_per_atom": 0, "magnetic_order": "none"}, "run_times": {"this_property": ["Our DFT code, r²SCAN single point with Bader charges (11 atoms, 640 k-points): 16 s on 16 vCPUs (AMD EPYC)."]}}